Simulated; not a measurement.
{"formula": "HfGe2O6", "space_group": "C2/c", "property": "surface energy and band edges", "of": {"face": "(1 1 0)", "termination": "O, with O at 0.29 Å and Hf at 0.37 Å beneath it as cut"}, "method": {"name": "r²SCAN on a slab, with HSE06 for the band edges that are marked so", "program": "dft", "known_error": "In our tests on ten faces, ionisation energies were on average 0.4 eV off in HSE06 and 0.8 in r²SCAN, and up to 1.1 and 1.7 too low (MgO), and seven faces' affinities 0.3 and 0.4 eV off on average, and up to 0.9 and 1.2; the surface energy is untested."}, "notes": ["The band edges are the crystal's own, and leave out the face's states in the gap.", "The cut breaks 10.6 Hf–O (2.11 to 2.20 Å) bonds per nm², for the two new faces together.", "The slab is bare and stoichiometric. A learned potential (PET-OMat) chose its cut and starting positions, from which r²SCAN relaxed it, with its middle held. A reconstruction may have been missed.", "The values leave out spin–orbit coupling.", "The remaining notes are on the crystal's structure and ground state.", "The gap in r²SCAN is typically 20 to 30% too narrow, by our tests."], "caution": "Some of these results are doubtful; see the notes after them.", "structure": {"cell": {"a": 10.187, "b": 9.296, "c": 5.649, "beta": 109.46}, "sites": [["Hf", "4e", 0, 0.107, 0.25], ["Ge", "8f", 0.2012, 0.417, 0.2505], ["O", "8f", 0.1147, 0.0627, 0.6298], ["O", "8f", 0.134, 0.4913, 0.953], ["O", "8f", 0.1456, 0.2405, 0.2303]], "relaxed_in": "r²SCAN", "starting_structure": "a calculated one from the Alexandria database", "slab": {"atoms": 54, "thickness_A": 20.0, "surface_cell": {"a": 5.65, "b": 6.9, "gamma": 75.8}}}, "values": {"surface_energy_J_per_m2": 0.94, "ionisation_energy_eV": 7.63, "electron_affinity_eV": 2.88, "ionisation_energy_hse06_eV": 8.44, "electron_affinity_hse06_eV": 2.48, "gap_at_face_eV": 4.49, "filled_surface_states_above_valence_top_eV": 0.26, "tensile_surface_stress_averaged_over_directions_N_per_m": 1.8, "outer_atoms_move_out_from_slab_middle_A": {"O": 0.15}}, "ground_state": {"method": "r²SCAN", "program": "dft", "energy_above_hull_meV_per_atom": 63, "magnetic_order": "none"}, "notes_on_the_results": {"notes": ["The surface stress isn't converged with thickness: a thinner slab gives 2.3 N/m.", "Another cut of this face gives 0.92 J/m²."]}, "run_times": {"this_property": ["The learned potential PET-OMat, first guess at the structure, which DFT may not use (18 atoms): 10 s on 4 vCPUs (AMD EPYC).", "The learned potential PET-OMat, screening and relaxations of candidate slabs, 4 runs: from 2.7 min (at most 128 atoms, 1 face) to 13 min (at most 128 atoms, 14 faces) on 16 vCPUs, summing to 25 min.", "r²SCAN relaxation in a fixed cell, 8 runs (cell with vacuum): from 12 s (36 atoms, 9 k-points, 6 steps) to 59 s (90 atoms, 6 k-points, 7 steps) on 16 vCPUs (AMD EPYC), summing to 4.5 min.", "r²SCAN single point, 12 runs (cell with vacuum): from 10 s (54 atoms, 6 k-points) to 64 s (90 atoms, 12 k-points) on 16 vCPUs (AMD EPYC), summing to 5.6 min.", "r²SCAN single point, 2 runs (36 atoms, 6 k-points, cell with vacuum): 23 to 26 s each on 4 vCPUs (AMD EPYC).", "r²SCAN single point, 5 runs: from 11 s (18 atoms, 48 k-points) to 2.8 min (54 atoms, 12 k-points, cell with vacuum) on 4 vCPUs, summing to 4.6 min.", "r²SCAN single point with band energies, 5 runs (cell with vacuum): from 52 s (54 atoms, 12 k-points, bands at 29 k-points) to 1.7 min (90 atoms, 12 k-points, bands at 18 k-points) on 16 vCPUs (AMD EPYC), summing to 6.1 min.", "r²SCAN single point with band energies, 2 runs (18 atoms, bands at 1 k-point): 10 s (24 k-points) and 10 s (36 k-points) on 4 vCPUs (AMD EPYC).", "HSE06 single point, 6 runs: from 14 s (18 atoms, 24 k-points) to 1.9 min (54 atoms, 6 k-points, cell with vacuum) on 16 vCPUs (AMD EPYC), summing to 6.0 min.", "r²SCAN relaxation in a fixed cell, 2 runs (54 atoms, 6 k-points, cell with vacuum): 63 s (7 steps) and 68 s (6 steps) on 4 vCPUs.", "Together these used 13 vCPU-hours.", "These runs were for 5 cuts of its faces together."]}}